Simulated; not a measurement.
{"formula": "SrCa2Au2", "space_group": "Cmc2_1", "property": "plasma frequency and Fermi velocity", "method": {"name": "r²SCAN", "program": "The DFT code and BoltzTraP2 26.3.1", "known_error": "In our tests on 28 metals, its plasma frequencies missed the measured ones by 13% in the median and were mostly too high, most of all in the magnets Fe and FeSn, at 1.7 and 2.6 times the measured."}, "notes": ["BoltzTraP2 interpolated the bands from 846 irreducible k-points. The sums over the Fermi surface are at 300 K, without spin–orbit coupling. The plasma frequency is Drude's, unscreened. All electrons are taken to have one mean free path λ, which isn't calculated. Correlations that make electrons heavier are left out."], "structure": {"cell": {"a": 4.251, "b": 14.524, "c": 9.858}, "sites": [["Sr", "4a", 0, 0.1053, 0], ["Ca", "4a", 0, 0.1768, 0.3673], ["Ca", "4a", 0, 0.3922, 0.1534], ["Au", "4a", 0, 0.2548, 0.6639], ["Au", "4a", 0, 0.4653, 0.8666]], "relaxed_in": "r²SCAN", "starting_structure": "a calculated one from the Alexandria database"}, "values": {"plasma_frequency_eV": 2.88, "rms_fermi_velocity_1e5_m_per_s": 4.29, "resistivity_times_mean_free_path_1e-16_ohm_m2": 27.6, "lowest_plasma_frequency_eV": 2.8, "highest_plasma_frequency_eV": 3.01, "resistivity_times_mean_free_path_along_best_axis_1e-16_ohm_m2": 24.8, "resistivity_times_mean_free_path_along_worst_axis_1e-16_ohm_m2": 33.7}, "ground_state": {"method": "r²SCAN", "program": "dft", "energy_above_hull_meV_per_atom": 58, "magnetic_order": "none"}, "notes_on_the_results": {"notes": ["The plasma frequency is 3.01 eV along c, 2.82 along a and 2.80 along b, with a root mean square of 2.88. On their own k-mesh, these sums have 0.52 states per eV and atom at the Fermi level.", "The resistivity times λ is 24.8 × 10⁻¹⁶ Ω m² along a, 25.9 along c and 33.7 along b, with a harmonic mean of 27.6."]}, "run_times": {"this_property": ["r²SCAN single point with band energies, 7 runs (10 atoms, 144 k-points): from 17 s (bands at 66 k-points) to 47 s (bands at 846 k-points) on 16 vCPUs, summing to 3.7 min.", "BoltzTraP2, band interpolation and Boltzmann transport, 4 runs (10 atoms): from 3 s (6 bands, 66 irreducible k-points) to 6 s (7 bands, 846 irreducible k-points) on 4 vCPUs (Intel Xeon), summing to 16 s.", "Together these used 60 vCPU-minutes."]}}